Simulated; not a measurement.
{"formula": "SrTeO4", "space_group": "C2/c", "property": "refractive index and optical absorption", "method": {"name": "r²SCAN by independent particles, moved to HSE06's gap, without excitons, local fields, phonons or spin–orbit coupling", "program": "dft", "known_error": "In our tests on 54 crystals with direct gaps over 1.2 eV, it missed the refractive index measured below the gap by 3% on average, while Abbe numbers were about a quarter too high, and absorption near the edge was often only half the measured."}, "notes": ["If p, d or f levels of Te form a band edge, spin–orbit coupling mixes them, which can brighten a weak or forbidden transition, though not one that parity forbids, and can shrink the spread between polarisations.", "The onsets share the error of HSE06's gap. In our tests on 150 semiconductors to which it gave 1 to 4 eV, HSE06 missed the measured gap by 0.3 eV on average, and was up to about 1 eV too narrow in ionic ones.", "The remaining notes are on the crystal's structure and ground state.", "The gap in r²SCAN is typically 20 to 30% too narrow, by our tests."], "structure": {"cell": {"a": 7.354, "b": 11.377, "c": 4.992, "beta": 124.59}, "sites": [["Sr", "4e", 0, 0.1489, 0.25], ["Te", "4e", 0, 0.587, 0.25], ["O", "8f", 0.1561, 0.3039, 0.6868], ["O", "8f", 0.1932, 0.4603, 0.2066]], "relaxed_in": "r²SCAN", "starting_structure": "a calculated one from the Alexandria database"}, "values": {"refractive_index_at_long_wavelengths": 1.85, "electronic_permittivity": 3.43, "refractive_index_at_589_nm": 1.89, "refractive_index_at_589_nm_by_polarisation": {"at 45° from a": 1.85, "along b": 1.89, "at 11° from c": 1.93}, "birefringence_at_long_wavelengths": 0.066, "birefringence_at_589_nm": 0.074, "abbe_number": 32, "onset_of_direct_absorption_at_1_per_μm_eV": 3.66, "onset_above_band_gap_eV": 0.25, "onset_of_direct_absorption_at_10_per_μm_eV": 4.89, "direct_absorption_at_589_nm_per_μm": 0, "efficiency_of_an_ideal_solar_cell_0.5_μm_thick_by_direct_absorption_percent": 0.7}, "ground_state": {"method": "r²SCAN", "program": "dft", "energy_above_hull_meV_per_atom": 80, "magnetic_order": "none"}, "notes_on_the_results": {"notes": ["Every transition is moved up by 1.13 eV, which makes the least direct gap 3.45 eV, as in HSE06. The band gap in HSE06 is 3.41 eV, and without phonons nothing is absorbed between the two.", "The transition across r²SCAN's least direct gap, at Γ, is weak: its Kane energy 2|p|²/m is 0.22 eV, as a mean over polarisations. The first transition at that point whose mean Kane energy is 1 eV or more lies 1.21 eV higher.", "Some polarisation reaches 1 per μm at 3.55 eV, and at 4.44 eV all of them do, a spread of 0.90 eV. The first polarisation lies along c and the last along a, 51° apart.", "Up to 10 eV, the mean ε₂, smoothed by 0.1 eV, has peaks of 1.7 at 5.6 eV and 1.7 at 6.8 eV.", "The remaining notes are on the crystal's structure and ground state.", "The crystal lies 80 meV per atom above another structure of this formula, a measured one (COD 2020520) in space group Pbcn."]}, "run_times": {"this_property": ["HSE06 single point with band energies (12 atoms, 48 k-points, bands at 3 k-points): 21 s on 16 vCPUs (Intel Xeon).", "r²SCAN single point with independent-particle optics (12 atoms, 90 k-points, 98 bands, k·p interpolation between the k-points): 58 s on 4 vCPUs (Intel Xeon).", "r²SCAN single point with independent-particle optics (12 atoms, 90 k-points, 1 k-point for the optics, 28 empty bands): 16 s on 4 vCPUs (Intel Xeon).", "Together these used 11 vCPU-minutes."]}}